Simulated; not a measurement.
{"molecule": "Rh(C5Me5)(CO)", "what": "The cross section and rate for the ionisation of carbonyl(pentamethylcyclopentadienyl)rhodium by electrons, with its polarisability, in the gas", "formula": "C11H15ORh", "ligands": {"C5Me5": "pentamethylcyclopentadienyl", "CO": "carbonyl"}, "about": "Each species is calculated as one molecule in vacuum, in its lowest form found. Molecules are chosen to fill series, and some have never been made.", "series": ["The ions of Rh(CO)X, in the gas", "The ions of Rh(C5Me5)L (L neutral), in the gas", "The ions of Rh(C5Me5)(CO)ₙ, in the gas"], "method": {"structure": "The lowest form found of the neutral, a singlet, from starts that the learned potential OrbMol-v2 proposed. It was relaxed in ωB97X-D3(BJ), in PySCF.", "cross_section": "The binary-encounter-Bethe (BEB) model of Kim and Rudd (Phys. Rev. A 50, 3954), a formula with no fitted constant, on the binding and kinetic energies of Hartree–Fock orbitals from PySCF 2.15.1. Those are in def2-TZVP. The level with the largest share (91%) of the orbital that ωB97X-D3(BJ)'s ion lacks is moved to ωB97M-V's vertical ionisation energy, as is any that lies above that, and the others keep Hartree–Fock's energies, which are often too deep. The rates depend strongly on those levels, so they're rougher than the peak. It's the total over all the ions that a collision gives, but leaves out excitation followed by autoionisation. Orbitals of like energies are listed together. Atoms beyond Ne have that basis uncontracted, and SBKJC core potentials, after Huo and Kim (Chem. Phys. Lett. 319, 576). Ionisation from those cores is left out.", "on_G₀W₀'s_levels": "The same sum, on ωB97X-D3(BJ)'s orbitals in that basis, with their binding energies from PySCF's G₀W₀ (density-fitted, by analytic continuation), and with no level moved. Each estimates a band of the photoelectron spectrum, without spin–orbit coupling, though beyond about 20 eV a real band often breaks up into satellites. Levels that DFT puts deeper than 40 eV only keep DFT's energies, and are marked so. A level's make-up is Löwdin's, in the free atoms' orbitals.", "dipole_and_polarisability": "ωB97M-V without its VV10 term, in PySCF, with all electrons in x2c-TZVPPall and diffuse functions. The polarisability is the electronic part alone, from the dipole in small static fields."}, "checks_against_measurements": ["On 1 measured peak cross section of a transition metal's compound, BEB on Hartree–Fock's levels is off by 0.30 Å² (2.0%), but that is too few to judge. BEB on G₀W₀'s levels is off by 9.7%.", "The rates, and the cross sections away from the peak, aren't checked.", "On 23 measured first photoelectron bands of transition metals' compounds (mostly closed shells), G₀W₀ is off by a mean of 0.25 eV (2.6%) and at most 0.7 eV, which passes the limit of 5% that was set beforehand. Their deeper levels aren't checked.", "On 16 measured polarisabilities (of hydrides, halides, three metallocenes and OsO4), ωB97M-V is off by a mean of 0.31 Å³ (3.6%), which passes the limit of 6% that was set beforehand, as do its trends. It had no case like this one, so this counts as unchecked."], "doubts": ["Some of these results are doubtful; see the notes after them."], "vertical_ionisation_energy_eV": {"ωB97M-V": 6.21, "PBE0-D3(BJ)": 6.11, "r²SCAN-D4": 6.04, "B2GP-PLYP-D3(BJ)": 6.21}, "Hartree–Fock_orbitals_[binding_eV,kinetic_eV,electrons]": [[6.6, 42.7, 2, "moved to the ionisation energy"], [8.6, 44.8, 2], [10.0, 61.1, 2], [10.3, 70.6, 2], [10.8, 56.8, 2], [11.1, 65.7, 2], [12.7, 35.8, 2], [13.0, 38.6, 4], [13.8, 39.3, 2], [14.3, 29.0, 2], [14.4, 38.2, 2], [14.9, 27.4, 8], [15.7, 25.7, 4], [16.0, 30.3, 4], [16.3, 35.4, 2], [16.5, 45.5, 2], [16.6, 52.6, 2], [17.1, 36.0, 2], [17.5, 43.2, 2], [19.0, 34.6, 4], [21.1, 67.2, 2], [22.8, 40.1, 2], [23.2, 40.4, 2], [26.2, 35.7, 6], [28.4, 37.5, 4], [32.1, 37.9, 2], [39.9, 76.9, 2], [63.5, 64.7, 6], [100.9, 43.1, 2], [305.9, 435.9, 22], [561.0, 794.4, 2]], "BEB_cross_section_Å²": {"8 eV": 0.603, "10 eV": 1.43, "12 eV": 2.68, "15 eV": 5.11, "20 eV": 11.5, "30 eV": 21.3, "50 eV": 29.9, "70 eV": 31.9, "100 eV": 31.4, "200 eV": 25.3, "500 eV": 15.0, "1000 eV": 9.17}, "its_peak": {"eV": 77, "Å²": 32.0}, "BEB_rate_coefficient_for_Maxwellian_electrons_m³_per_s": {"kT = 2 eV": {"value": 1.9e-15, "with_the_methods'_highest_and_lowest_ionisation_energies": [1.9e-15, 2.1e-15]}, "kT = 3 eV": {"value": 9.5e-15, "with_the_methods'_highest_and_lowest_ionisation_energies": [9.5e-15, 1e-14]}, "kT = 5 eV": {"value": 4.8e-14, "with_the_methods'_highest_and_lowest_ionisation_energies": [4.8e-14, 4.9e-14]}, "kT = 10 eV": {"value": 2.2e-13, "with_the_methods'_highest_and_lowest_ionisation_energies": [2.2e-13, 2.3e-13]}}, "on_G₀W₀'s_levels": {"G₀W₀_levels_[binding_eV,kinetic_eV,electrons,make-up]": [[6.2, 49.9, 2, "56% C 2p, 31% Rh 4d"], [7.4, 60.1, 2, "69% Rh 4d"], [8.0, 69.0, 2, "87% Rh 4d"], [8.8, 58.1, 2, "56% Rh 4d, 32% C 2p"], [9.1, 58.4, 2, "60% Rh 4d, 27% C 2p"], [9.3, 53.0, 2, "47% Rh 4d, 40% C 2p"], [11.8, 37.2, 6, "77% C 2p"], [12.7, 39.6, 2, "79% C 2p"], [13.1, 39.0, 2, "81% C 2p"], [13.4, 29.8, 2, "60% C 2p, 38% H 1s"], [14.0, 28.1, 8, "61% C 2p, 34% H 1s"], [14.5, 50.0, 2, "56% O 2p, 35% C 2p"], [14.6, 26.5, 2, "64% C 2p, 29% H 1s"], [14.6, 32.4, 4, "60% C 2p, 24% H 1s"], [14.6, 42.3, 6, "47% C 2p, 23% O 2p"], [15.3, 30.8, 2, "69% C 2p"], [15.6, 34.6, 2, "65% C 2p"], [17.0, 34.7, 4, "70% C 2p"], [17.7, 65.0, 2, "41% O 2p, 26% C 2s"], [20.1, 41.4, 4, "41% C 2s, 34% C 2p"], [23.0, 36.6, 6, "49% C 2s, 27% H 1s"], [24.4, 38.2, 4, "60% C 2s, 23% C 2p"], [27.0, 38.5, 2, "68% C 2s, 22% C 2p"], [33.2, 78.0, 2, "58% O 2s"], [55.5, 65.2, 4, "99% Rh 4p", "DFT's"], [56.4, 64.7, 2, "97% Rh 4p", "DFT's"], [89.1, 43.8, 2, "96% Rh 4s", "DFT's"], [280.0, 435.5, 22, "99% C 1s", "DFT's"], [524.0, 793.7, 2, "100% O 1s", "DFT's"]], "BEB_cross_section_Å²": {"8 eV": 0.653, "10 eV": 2.15, "12 eV": 3.93, "15 eV": 7.58, "20 eV": 15.6, "30 eV": 27.0, "50 eV": 36.0, "70 eV": 37.9, "100 eV": 36.8, "200 eV": 29.3, "500 eV": 17.3, "1000 eV": 10.5}, "its_peak": {"eV": 73, "Å²": 37.9}, "BEB_rate_coefficient_for_Maxwellian_electrons_m³_per_s": {"kT = 2 eV": 2.6e-15, "kT = 3 eV": 1.3e-14, "kT = 5 eV": 6.5e-14, "kT = 10 eV": 2.9e-13}, "agreement": "Its first level, at 6.18 eV, is within 1% of ωB97M-V's vertical ionisation energy. Its peak is 18% above that on Hartree–Fock's levels, and its rate at kT = 3 eV is 40% above theirs."}, "in_ωB97M-V": {"dipole_moment_D": 3.1, "mean_polarisability_Å³": 24.8}, "atoms_in_ωB97X-D3(BJ)_Å": "Rh 0.000 0.000 0.000; C -2.261 2.208 0.413; C -1.921 0.755 0.247; C -2.024 0.015 -1.013; C -2.385 0.602 -2.345; C -1.737 -1.323 -0.703; C -1.656 -2.477 -1.661; C -1.603 -1.458 0.753; C -1.368 -2.765 1.453; C -1.806 -0.204 1.349; C -1.911 0.124 2.808; H -1.938 2.794 -0.459; H -1.776 2.631 1.304; H -3.352 2.336 0.525; H -1.971 1.614 -2.461; H -3.481 0.673 -2.461; H -2.000 -0.012 -3.172; H -2.576 -3.086 -1.623; H -0.815 -3.144 -1.418; H -1.523 -2.131 -2.695; H -2.289 -3.373 1.472; H -1.044 -2.612 2.492; H -0.596 -3.362 0.945; H -1.466 1.105 3.031; H -2.966 0.154 3.132; H -1.392 -0.623 3.426; C 1.033 1.530 0.042; O 1.663 2.496 0.070", "notes_on_the_results": {"doubts": ["The methods disagree on the spin of Rh(C5Me5)(CO): the triplet is lower in r²SCAN-D4, by up to 0.02 eV. The relaxed Rh(C5Me5)(CO) is taken as the singlet in every method."]}, "run_times": ["ωB97X-D3(BJ) relaxations of a neutral species, with its vibrations, and its single points in four functionals and with spin–orbit coupling, and its ions at that structure, its Hartree–Fock orbitals and its dipole in small fields, in PySCF (28 atoms): 2,702 s on 16 vCPUs (AMD EPYC).", "ωB97X-D3(BJ) single points of a neutral and its cation, with the neutral's Hartree–Fock orbitals and G0W0 levels, in PySCF (28 atoms): 406 s on 16 vCPUs (Intel Xeon)."]}